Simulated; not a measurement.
{"formula": "AuGa2Cl8", "space_group": "C2/m", "property": "refractive index and optical absorption", "method": {"name": "r²SCAN+rVV10 by independent particles, moved to HSE06's gap, without excitons, local fields, phonons or spin–orbit coupling", "program": "dft", "known_error": "We have no test on magnets, and in our tests on 54 other crystals with direct gaps over 1.2 eV, it missed the refractive index measured below the gap by 3% on average."}, "notes": ["The onsets share the error of HSE06's gap. We have no test on such magnets, and in our tests on 44 magnetic insulators of 3d metals HSE06 missed the measured gap by 0.7 eV on average.", "The remaining notes are on the crystal's structure and ground state.", "Without a U, the gap in r²SCAN+rVV10 of a compound with moments on an open d shell can be several times too narrow.", "r²SCAN+rVV10 can choose the wrong magnetic order, or give one to a crystal that really has none."], "caution": "Some of these results are doubtful; see the notes after them.", "structure": {"cell": {"a": 11.954, "b": 7.256, "c": 6.791, "beta": 91.21}, "sites": [["Au", "2a", 0, 0, 0], ["Ga", "4i", 0.2137, 0, 0.3268], ["Cl", "4i", 0.1606, 0, 0.6271], ["Cl", "4i", 0.3894, 0, 0.2916], ["Cl", "8j", 0.1239, 0.2272, 0.1585]], "relaxed_in": "r²SCAN+rVV10", "starting_structure": "a calculated one, made by putting other elements into a structure from the Materials Project or the Crystallography Open Database and relaxing it with the learned potential PET-OMat"}, "values": {"refractive_index_at_long_wavelengths": 1.84, "electronic_permittivity": 3.4, "refractive_index_at_589_nm": 1.88, "refractive_index_at_589_nm_by_polarisation": {"at 33° from c": 1.78, "along b": 1.84, "at 34° from a": 2.02}, "birefringence_at_long_wavelengths": 0.188, "birefringence_at_589_nm": 0.241, "abbe_number": null, "onset_of_direct_absorption_at_1_per_μm_eV": 1.86, "onset_above_band_gap_eV": 0.04, "onset_of_direct_absorption_at_10_per_μm_eV": 3.52, "direct_absorption_at_589_nm_per_μm": 0, "efficiency_of_an_ideal_solar_cell_0.5_μm_thick_by_direct_absorption_percent": 5.2}, "ground_state": {"method": "r²SCAN+rVV10", "program": "dft", "energy_above_hull_meV_per_atom": 14, "magnetic_order": "antiferromagnetic"}, "notes_on_the_results": {"notes": ["Every transition is moved up by 0.97 eV, which makes the least direct gap 1.86 eV, as in HSE06. The band gap in HSE06 is 1.81 eV, and without phonons nothing is absorbed between the two.", "The transition across r²SCAN+rVV10's least direct gap is weak: its Kane energy 2|p|²/m is 0.01 eV, as a mean over polarisations. No transition at that point up to 3.0 eV higher has a mean Kane energy of 1 eV.", "Some polarisation reaches 1 per μm at 1.86 eV, but from 1.93 to 2.84 eV none does, and only at 5.62 eV do they all. The first polarisation lies at 5° from b and the last at 25° from c, 87° apart. In between, the strongest absorption falls back to 0.00 per μm, at 2.05 eV.", "Up to 9 eV, the mean ε₂, smoothed by 0.1 eV, has peaks of 1.1 at 3.6 eV, 1.1 at 4.5 eV, 0.78 at 4.9 eV and 2.2 at 6.7 eV.", "The mean index rises by 0.1963 from 656 to 486 nm, for an Abbe number of 4.5, which doesn't count, since the crystal absorbs at or near those wavelengths.", "Sunlight (AM1.5G) offers 19.3 mA/cm² above the band gap of 1.81 eV, of which a film 500 nm thick on a mirror, with no reflection at its front, absorbs 3.8. With only the radiative loss of a perfect absorber with that gap, a film's efficiency would be 5.2%. That is as uncertain as the absorption near the edge.", "The shift exceeds the gap that it corrects, so the strength of the absorption near the edge is uncertain. Where that absorption is strong, the index is uncertain too, even at long wavelengths. In a magnet one shift for all transitions is crude, and those within an ion's own shell, which colour many such crystals, are missing. If p, d or f levels of Au form a band edge, spin–orbit coupling mixes them, which can brighten a weak or forbidden transition, though not one that parity forbids, and can shrink the spread between polarisations.", "A weaker band lies below the main absorption, and the onset at 1 per μm may be either's.", "The remaining notes are on the crystal's structure and ground state.", "The crystal's relaxation moved far from the starting structure."]}, "run_times": {"this_property": ["HSE06 single point with band energies (22 atoms, 18 k-points, bands at 10 k-points, spin-polarised): 81 s on 32 vCPUs (Intel Xeon).", "r²SCAN+rVV10 single point with independent-particle optics (22 atoms, 72 k-points, 207 bands, k·p interpolation between the k-points, spin-polarised): 3.0 min on 16 vCPUs (Intel Xeon).", "r²SCAN+rVV10 single point with independent-particle optics (22 atoms, 72 k-points, 1 k-point for the optics, 34 empty bands, spin-polarised): 99 s on 16 vCPUs (Intel Xeon).", "Together these used 2.0 vCPU-hours."]}}